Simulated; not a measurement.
{"formula": "GdMnO3", "space_group": "Pnma", "property": "sound speeds, the Debye temperature, and rough estimates of the thermal conductivity", "method": {"name": "Christoffel's equation for sound, starting from the crystal as relaxed in revPBE+D3", "program": "dft", "run_in": "revPBE+D3", "by_quantity": ["Debye temperature, longitudinal speed of sound, transverse speed of sound: revPBE+D3, from the elastic constants"], "in_general": "The elastic constants, from strained cells in the ground state's own method, give the speeds and the Debye temperature. Cahill's model gives the conductivity of a glass, and Slack's formula a rough one for the crystal, with no scattering calculated and the anharmonicity guessed from Poisson's ratio. In our test on 51 measured crystals, with r²SCAN's elastic constants, Slack's was typically off by a factor of 2.6, either way. The ground state's own program gives the stresses. Our own scripts fit the elastic constants to them, and apply the published formulas.", "caveats": ["The ground state's runs didn't search the filling of the open d or f shell, so a state of lower energy, perhaps with a gap, may have been missed."]}, "values": {"longitudinal_sound_speed_of_a_polycrystal_in_km/s": 5.72, "shear_sound_speed_of_a_polycrystal_in_km/s": 2.86, "Debye_mean_of_the_sound_speeds_in_km/s": 3.19, "highest_sound_speed_in_any_direction_in_km/s": 6.09, "lowest_sound_speed_in_any_direction_in_km/s": 2.3, "acoustic_impedance_of_a_polycrystal_in_MRayl": 43.2, "Debye_temperature_from_the_elastic_constants_in_K": 422, "least_lattice_thermal_conductivity_at_300_K_by_Cahill's_model_in_W/(m_K)": 1.08, "lattice_thermal_conductivity_at_300_K_by_Slack's_formula_in_W/(m_K)": null}, "structure": {"cell": {"a": 5.65, "b": 7.611, "c": 5.319}, "sites": [["Gd", "4c", 0.0693, 0.25, 0.4829], ["Mn", "4a", 0, 0, 0], ["O", "4c", 0.4709, 0.25, 0.6005], ["O", "8d", 0.1939, 0.5514, 0.6999]], "relaxed_in": "revPBE+D3", "starting_structure": "a measured one from the Crystallography Open Database"}, "notes_on_the_results": {"notes": ["Sound, from the elastic constants by the DFT code's revPBE+D3: in a polycrystal 5.72 km/s lengthwise and 2.86 in shear, from a bulk modulus of 165 GPa, a shear modulus of 61.9 GPa and a density of 7.56 g/cm³. Its acoustic impedance is 43.2 MRayl.", "The three waves' speeds in km/s are 5.01, 3.39 and 2.89 along a; 5.91, 3.39 and 2.95 along b; 5.86, 2.95 and 2.89 along c. Over all directions they range from 2.30 to 6.09.", "Debye temperature: 422 K, from a mean speed of 3.19 km/s, which is over the single crystal's directions and weights the slowest waves most.", "Cahill's model gives 1.08 W/(m K) at 300 K for the conductivity that its lattice would have as a glass, which is roughly the least that it could have.", "In revPBE+D3 it is a metal, whose electrons carry and scatter heat, so Slack's estimate is left out."]}, "run_times": {"this_calculation": ["revPBE+D3 relaxation in a fixed cell for the elastic constants, 7 runs (20 atoms, 1,056 k-points, spin-polarised): from 4.6 min (3 steps) to 17 min (6 steps) on 16 vCPUs, summing to 81 min."]}}